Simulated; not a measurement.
{"material": "amorphous Bi₅₃Ba₃₁Hf₁₆ oxide", "family": "optical oxide films and glasses", "design": {"base": "Bi", "second": "Ba", "second_percent": 31, "third": "Hf", "third_percent": 16, "fourth": null, "fourth_percent": 0}, "nominal_atomic_percent": {"Ba": 12.78, "Bi": 21.86, "Hf": 6.6, "O": 58.76}, "method": "One cell of this glass, which learned potentials quenched from the melt and DFT then relaxed. One cell's values scatter about the glass's. Springs kept the hot anions from pairing. So fast a quench leaves more disorder than a real glass has, and the composition may really crystallise or unmix. VASP then calculated the cells in r²SCAN+rVV10 at one k-point, without spin. A cell counts as relaxed if no force is over 0.15 eV/Å. A learned potential proposes how the ions follow a strain or a field, and directions in which it slides are pinned. That can leave one cell's modulus a fifth too high. The moduli are Voigt's averages, an upper bound. Neighbours are counted within 1.32 times the cation's usual distance to its three nearest anions, and their means are over the cations. The mean bond length averages each kind of bond's median. The formation energy is from the elements' crystals and molecules, whose runs had their own cutoff and k-meshes, with no correction. The electrons' responses are plain r²SCAN's. The spectrum is of independent electrons on a finer mesh, with the empty bands raised by HSE06's shift. Tauc's line is fitted where α is 30,000 to 200,000 per cm, and no gap is given where it ends well below the cells' lowest transitions. The index is at 633 nm, from ε∞ in a finite field, with that spectrum's dispersion.", "check_against_measurements": {"summary": "Against measurements on dense films and bulk glasses of oxides and oxynitrides, this method's mean error, and its root-mean-square error in a change, were: density 1% low and 5% (45 cases); Young's modulus 18% low and 21% (29 cases); index 1% high and 3% (34 cases); dielectric constant κ 3% low and 37% (76 cases); Tauc gap 13% low and 23% (31 cases, and 1 with no value). Over amorphous materials of all sorts, they were 1% high and 2% for 50 bond lengths, and 1% high and 13% for 53 coordination numbers. No formation energy or thermal conductivity was compared.", "properties": {"density": {"bar": "met", "least_change_taken_as_resolved": "12%"}, "Young's modulus": {"bar": "missed, with an error in a change of 21% (23% among films), against a bar of 11% and 64% for predicting no change", "least_change_taken_as_resolved": "26%"}, "refractive index": {"bar": "missed, with an error in a change of 4.1% among films, against a bar of 3.5% and 19% for predicting no change", "least_change_taken_as_resolved": "7%"}, "dielectric constant κ": {"bar": "missed, with an error in a change of 37% (45% among films), against a bar of 15% and 90% for predicting no change", "least_change_taken_as_resolved": "57%"}, "Tauc gap": {"bar": "missed, with an error in a change of 23%, against a bar of 9% and 39% for predicting no change", "least_change_taken_as_resolved": "26%"}, "mean bond length": {"bar": "missed, with an error in a change of 2.7% among films, against a bar of 2% and 22% for predicting no change", "least_change_taken_as_resolved": "4%"}, "mean coordination number": {"bar": "missed, with an error in a change of 13% (15% among films), against a bar of 10% and 69% for predicting no change", "least_change_taken_as_resolved": "17%"}}}, "atoms_in_the_cell": {"Ba": 12, "Bi": 22, "Hf": 7, "O": 59}, "density_g_per_cm3": 7.076, "mean_coordination": 5.195, "mean_bond_length_angstrom": 2.371, "formation_energy_ev_per_atom": -2.186, "failures": ["It gave no elastic constants. They came out unstable, which this method's noise can cause."], "structure_from_the_learned_potential": {"cubic_cell_side_angstrom": 12.801, "positions_angstrom": {"Ba": [[7.202, 11.926, 1.599], [3.774, 7.209, 10.729], [3.063, 11.257, 1.897], [9.366, 3.78, 4.703], [6.705, 5.209, 11.769], [0.831, 1.8, 2.726], [10.915, 10.251, 10.279], [12.177, 6.356, 4.655], [3.119, 3.25, 9.247], [6.403, 9.619, 7.994], [0.35, 7.279, 8.32], [4.478, 12.073, 5.154]], "Bi": [[5.852, 7.977, 1.417], [10.256, 7.251, 0.273], [1.778, 12.579, 11.409], [11.63, 0.736, 8.694], [8.895, 0.03, 5.799], [1.71, 10.827, 8.391], [2.296, 5.047, 2.071], [7.761, 8.969, 11.207], [5.128, 0.014, 8.815], [11.083, 0.456, 12.477], [4.654, 10.715, 11.51], [6.215, 2.953, 6.368], [3.741, 2.322, 0.012], [10.642, 9.821, 6.686], [2.157, 4.503, 6.07], [7.942, 0.866, 10.46], [1.009, 11.161, 4.968], [11.77, 10.415, 1.687], [8.996, 6.607, 8.819], [5.684, 2.319, 3.098], [0.647, 4.831, 11.787], [3.5, 8.37, 5.882]], "Hf": [[7.946, 2.413, 0.6], [10.985, 4.16, 1.318], [12.164, 3.86, 8.106], [10.309, 3.915, 10.848], [1.0, 8.807, 12.178], [10.055, 0.821, 2.933], [5.483, 5.812, 7.944]], "O": [[10.748, 2.635, 9.254], [10.685, 11.059, 0.07], [9.056, 4.081, 0.844], [4.234, 4.69, 6.843], [7.5, 7.726, 0.106], [0.44, 9.164, 10.389], [1.424, 6.827, 11.989], [9.795, 8.009, 11.142], [11.459, 7.958, 6.572], [6.44, 11.794, 10.104], [11.442, 2.963, 12.28], [2.493, 9.836, 4.327], [10.996, 2.627, 2.641], [2.012, 0.813, 0.443], [6.131, 12.163, 7.168], [2.11, 9.041, 7.435], [12.022, 8.415, 0.391], [9.315, 9.508, 8.237], [2.147, 11.871, 6.599], [12.668, 0.212, 10.452], [6.139, 3.211, 0.558], [1.605, 6.444, 6.025], [11.642, 12.583, 2.363], [7.13, 0.71, 12.347], [8.039, 1.877, 6.035], [3.92, 11.1, 9.188], [5.028, 1.785, 5.154], [10.423, 1.172, 4.941], [5.033, 5.077, 9.686], [2.904, 9.466, 12.007], [7.439, 5.809, 7.567], [0.809, 10.522, 0.704], [5.163, 0.235, 2.59], [1.889, 12.559, 3.766], [1.403, 4.482, 3.832], [8.687, 2.692, 11.412], [4.648, 7.539, 7.902], [5.464, 9.973, 0.804], [11.129, 5.481, 12.333], [7.856, 1.898, 2.625], [11.578, 5.06, 9.603], [9.422, 0.837, 0.946], [11.477, 4.504, 6.413], [2.756, 3.945, 11.833], [12.166, 10.719, 7.875], [9.823, 12.766, 10.767], [0.487, 4.427, 1.098], [5.55, 9.073, 10.743], [1.223, 4.662, 8.213], [7.332, 7.515, 9.772], [8.815, 5.145, 10.301], [4.791, 6.768, 0.222], [6.752, 3.989, 4.707], [5.056, 9.693, 5.887], [10.852, 5.613, 2.6], [3.098, 1.132, 10.613], [8.714, 12.229, 3.758], [3.097, 3.129, 1.925], [0.296, 2.027, 8.033]]}}, "structure_relaxed_by_dft": {"cubic_cell_side_angstrom": 12.558, "positions_angstrom": {"Ba": [[7.105, 11.662, 1.531], [3.642, 7.129, 10.449], [2.882, 10.932, 1.802], [9.167, 3.829, 4.861], [6.624, 5.164, 11.62], [0.841, 1.802, 2.756], [10.677, 10.066, 10.123], [12.209, 6.355, 4.377], [3.239, 3.234, 9.221], [6.308, 9.49, 7.709], [0.306, 7.02, 8.143], [4.426, 11.889, 4.874]], "Bi": [[5.698, 7.891, 1.422], [10.002, 6.988, 0.289], [1.648, 12.295, 11.183], [11.237, 0.576, 8.378], [8.518, 12.555, 5.886], [1.682, 10.592, 8.258], [2.475, 4.898, 1.795], [7.617, 8.815, 10.877], [4.915, 0.021, 8.494], [10.856, 0.419, 12.285], [4.555, 10.605, 11.247], [6.031, 2.927, 6.464], [3.879, 2.078, 0.136], [10.403, 9.658, 6.466], [2.273, 4.349, 5.93], [7.695, 0.92, 10.236], [0.933, 10.961, 4.916], [11.366, 10.195, 1.738], [8.991, 6.543, 8.624], [5.567, 2.455, 3.157], [0.658, 4.621, 11.512], [3.425, 8.153, 5.714]], "Hf": [[7.803, 2.419, 0.671], [10.833, 4.057, 1.315], [11.992, 3.666, 7.873], [10.117, 3.804, 10.596], [0.908, 8.607, 11.962], [9.753, 0.881, 3.057], [5.591, 5.829, 7.852]], "O": [[10.483, 2.568, 8.988], [10.103, 10.727, 0.202], [8.883, 4.131, 0.828], [4.298, 4.699, 6.786], [7.359, 7.674, 0.103], [0.418, 8.933, 10.137], [1.376, 6.625, 11.793], [9.588, 7.74, 10.789], [11.308, 7.834, 6.312], [6.247, 11.638, 9.866], [11.16, 2.741, 12.094], [2.217, 9.472, 4.155], [10.783, 2.668, 2.754], [1.944, 0.768, 0.458], [6.179, 12.03, 6.905], [2.035, 8.808, 7.277], [11.724, 8.204, 0.428], [9.123, 9.261, 8.076], [2.223, 11.604, 6.471], [12.313, 0.174, 10.177], [5.96, 3.206, 0.711], [1.677, 6.287, 6.01], [11.318, 12.333, 2.394], [6.852, 0.783, 12.144], [7.924, 1.935, 6.194], [3.887, 10.758, 8.918], [4.794, 1.818, 5.204], [10.192, 1.086, 5.02], [5.062, 5.053, 9.565], [2.786, 9.327, 11.846], [7.496, 5.643, 7.27], [0.59, 10.387, 0.599], [5.069, 0.399, 2.446], [1.894, 12.308, 3.697], [1.641, 4.58, 3.705], [8.447, 2.703, 11.232], [4.618, 7.483, 7.697], [5.296, 9.881, 0.803], [11.021, 5.279, 12.021], [7.823, 2.025, 2.728], [11.483, 4.901, 9.41], [9.208, 0.872, 0.98], [11.418, 4.511, 6.232], [2.868, 3.824, 11.834], [11.888, 10.659, 7.66], [9.552, 12.529, 10.569], [0.518, 4.215, 1.08], [5.424, 8.898, 10.553], [1.316, 4.391, 8.086], [7.146, 7.331, 9.408], [8.668, 5.042, 10.06], [4.609, 6.653, 0.252], [6.588, 3.958, 4.787], [4.997, 9.525, 5.567], [10.759, 5.724, 2.334], [3.089, 0.959, 10.293], [8.354, 12.037, 3.794], [3.218, 2.931, 2.01], [0.174, 1.784, 7.608]]}}, "run_times": ["melt and quench on the learned potential PET-MAD-S 1.6 (with VASP's single points, to correct its pressure), 6 runs (99 to 102 atoms): 8,866 to 18,927 s each on 4 vCPUs (AMD EPYC).", "r²SCAN+rVV10 relaxation in VASP, 6 runs (99 to 102 atoms): 1,501 to 4,919 s each on 16 vCPUs (AMD EPYC, Intel Xeon).", "r²SCAN response to a field in VASP, 4 runs (99 to 102 atoms): 2,182 to 4,268 s each on 16 vCPUs (AMD EPYC, Intel Xeon).", "r²SCAN+rVV10 force constants in VASP, 4 runs (99 to 102 atoms): 486 to 1,008 s each on 16 vCPUs (AMD EPYC, Intel Xeon).", "r²SCAN+rVV10 elastic constants in VASP, 5 runs (99 to 102 atoms): 1,191 to 2,172 s each on 16 vCPUs (AMD EPYC, Intel Xeon).", "HSE06 levels in VASP, 4 runs (99 to 102 atoms): 408 to 774 s each on 16 vCPUs (AMD EPYC, Intel Xeon).", "r²SCAN optical spectrum in VASP, 4 runs (99 to 102 atoms): 895 to 1,526 s each on 16 vCPUs (AMD EPYC, Intel Xeon).", "r²SCAN+rVV10 elastic constants in VASP, with no result: 3,294 s on 16 vCPUs (Intel Xeon)."]}